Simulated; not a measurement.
{"material": "amorphous SiO₂/largely crystalline HfO₂ with an oxide layer of 50% Be and 50% In", "family": "dipole layers between amorphous silica and largely crystalline hafnia", "design": {"dopant": "Be", "codopant": "In", "share": 50}, "added_cations_1e14_per_cm2": {"Be": 3.63, "In": 3.63}, "method": "Learned potentials made this structure. NEP89 quenched the two films, and PET-MAD relaxed them, and then, with every mass set to 25 u, melted the middle of the stack at 5000 K, held it at 3200 K for 4.5 ps, cooled it to 1400 K in 9 ps and then to 100 K, and relaxed it. r²SCAN at 500 eV (PAW, Γ point, dipole correction) then relaxed it for up to 12 steps, towards 0.12 eV/Å. Atoms tagged 0 stayed where the potentials put them, and those tagged 2 moved as one body. The undoped stacks' and crystalline oxides' values were calculated beforehand in the DFT code, with the same PAW files. A threshold shift is the vacuum step of a blank, which is the same stack with a layer of HfO₂, less this stack's.", "check_against_measurements": "This method missed its check: for six elements, differences between mean shifts were 0.32 V off, where 0.25 was allowed and predicting no change gives 0.44. That supports a large change's direction, and not its size. The other quantities are unchecked. No measured shift was compared for Be. No measured shift was compared for In.", "limits": "There is no silicon channel, gate metal or fixed charge, and the layer was put at the interface by hand. The potentials have no explicit long-range electrostatics. PET-MAD's energies favour large dipoles more than r²SCAN's do, so it probably exaggerates differences between layers. The slab's free faces can set its gap. The melt's height is fixed by an assumed volume for each oxide, which the added thickness mostly repeats.", "note": "This is one small glass. Its step scatters from glass to glass by 0.6 to 1.2 V, depending on the layer, so only the mean of many is a prediction. A state's shares are as the DFT code divides it among the atoms, and another division would give other shares.", "zero_of_the_shifts": "The blank only adds HfO₂ to HfO₂, which should shift nothing, yet its vacuum step lies 0.26 ± 0.05 V from that of the stack with no layer, for an unknown cause. So the zero of these shifts is unsure by about that much, and those from the blank were mostly more negative than the measured ones. This layer's mean shift is negative from the blank and positive from the stack with no layer, so the calculation doesn't show which way it moves a threshold.", "threshold_shift_of_all_cells_V": {"mean": -0.078, "standard_error": 0.077, "cells": 125, "mean_from_the_stack_with_no_layer": 0.182}, "r2SCAN": {"vacuum_step_hafnia_less_silica_eV": -1.598, "slab_gap_eV": 3.888, "highest_filled_state_shares": {"O": 0.93, "Si": 0.0, "Hf": 0.03, "In": 0.03, "Be": 0.01}, "lowest_empty_state_shares": {"O": 0.56, "Si": 0.03, "Hf": 0.09, "In": 0.3, "Be": 0.02}, "threshold_shift_V": 0.831, "largest_force_left_eV_per_angstrom": 0.075, "dopants": {"Be": {"effective_coordination_number": 3.09, "oxygen_bond_angstrom": 1.545, "share_of_its_oxygens_on_Si": 0.5, "share_of_its_oxygens_on_Hf": 0.5}, "In": {"effective_coordination_number": 5.13, "oxygen_bond_angstrom": 2.131, "share_of_its_oxygens_on_Si": 0.24, "share_of_its_oxygens_on_Hf": 0.71}}, "Si_O_Si_bridges": 41, "oxygens_on_one_Si": 14, "O_O_bonds": 0}, "structure_from_the_learned_potentials": {"cell_angstrom": [10.5, 10.5, 28.0], "elements": "O Si Si O O Si Si O O Si O O O O O O Si Si O O O O O Si O O O O O Si O O Si Si Si O O O O O Si O Si O O Si O Si O O O O O O Si Si Si O Si O Si O O O O O Si Si Si O O O O O Hf O O O O O Hf O Hf O Hf O O O O Hf O O O O O Hf O Hf Hf O Hf O O Hf Hf O O O O Hf O O Hf O O Hf Hf O Hf Hf O Hf Hf O O O Hf O O O O Hf O Hf O O Hf Hf O O O O O O In O O Be O Be O O Be In O In O O O O Be In", "tags": "100010010110110111110011000011111010011100101100100110011100101100100111222212212121221211222221122221211212112212211212111111212112211222111111111111111111111111", "positions_angstrom": [[1.417, 4.98, 9.763], [0.858, 0.258, 6.406], [0.683, 7.931, 6.058], [0.767, 7.976, 7.688], [6.905, 7.919, 15.167], [5.648, 7.048, 6.313], [1.409, 3.101, 6.471], [4.966, 8.332, 11.813], [6.904, 7.275, 5.26], [1.355, 1.631, 12.113], [1.844, 8.903, 10.043], [8.52, 2.298, 7.934], [9.68, 4.014, 13.023], [2.041, 2.433, 13.292], [2.857, 6.079, 7.778], [1.91, 0.097, 12.079], [4.046, 6.324, 14.828], [1.09, 5.766, 15.45], [9.611, 6.106, 11.62], [3.586, 6.504, 10.477], [10.346, 3.455, 6.213], [1.143, 9.414, 5.524], [10.388, 8.98, 11.874], [9.179, 9.043, 10.77], [4.306, 6.373, 5.657], [8.108, 4.556, 6.712], [7.948, 8.412, 7.345], [8.141, 2.042, 5.46], [8.293, 10.399, 11.153], [7.818, 2.742, 9.347], [7.068, 5.514, 11.746], [4.283, 6.253, 13.177], [3.825, 7.265, 11.906], [8.178, 8.204, 5.724], [6.71, 0.18, 10.508], [1.36, 10.481, 7.929], [1.685, 6.778, 5.53], [1.636, 2.366, 10.673], [6.446, 9.542, 9.363], [4.13, 7.69, 15.639], [8.206, 0.493, 6.014], [6.148, 6.028, 7.461], [8.299, 7.16, 15.361], [6.993, 0.261, 7.109], [0.434, 6.281, 14.024], [1.519, 9.094, 11.634], [1.627, 2.932, 8.058], [8.802, 3.104, 6.537], [9.881, 9.34, 9.361], [5.395, 8.51, 7.042], [6.852, 3.969, 8.963], [8.842, 3.129, 10.513], [5.352, 3.219, 12.974], [9.749, 0.4, 6.528], [2.838, 5.842, 6.184], [2.007, 3.439, 9.535], [8.167, 6.254, 10.809], [8.082, 7.893, 10.864], [6.639, 9.308, 7.777], [1.596, 1.596, 5.838], [9.718, 5.654, 13.157], [2.412, 4.269, 5.898], [5.706, 0.272, 11.721], [6.814, 1.583, 9.79], [9.667, 7.594, 5.535], [8.064, 9.692, 5.019], [2.929, 5.559, 9.342], [0.899, 9.18, 8.779], [7.376, 5.182, 8.029], [8.248, 5.98, 9.191], [8.405, 6.043, 14.124], [3.556, 4.022, 9.43], [4.628, 6.474, 21.17], [4.297, 8.224, 22.98], [3.149, 9.974, 22.554], [7.106, 4.724, 22.934], [8.281, 0.211, 13.772], [9.55, 8.227, 22.978], [7.149, 9.978, 20.975], [1.042, 2.474, 17.312], [0.485, 1.225, 21.448], [0.661, 8.133, 19.234], [5.742, 4.724, 21.456], [8.496, 10.071, 17.04], [3.152, 2.974, 22.552], [1.854, 4.73, 22.93], [3.65, 6.148, 18.029], [7.155, 6.468, 20.973], [6.227, 3.172, 17.259], [7.241, 10.012, 18.818], [4.625, 2.974, 21.161], [4.623, 9.977, 21.17], [9.876, 6.478, 21.165], [1.853, 1.225, 22.92], [9.55, 4.73, 22.981], [1.919, 9.996, 18.895], [3.197, 0.965, 18.612], [8.405, 6.475, 22.558], [5.74, 1.227, 21.459], [9.548, 1.22, 22.976], [8.403, 2.976, 22.563], [8.542, 4.708, 19.003], [1.9, 2.978, 20.968], [9.954, 1.184, 17.467], [5.031, 4.791, 17.498], [7.155, 2.975, 20.976], [0.69, 1.195, 19.372], [9.876, 2.979, 21.172], [8.561, 1.201, 19.04], [6.313, 4.746, 13.504], [9.869, 9.975, 21.16], [7.108, 8.224, 22.926], [7.24, 9.957, 15.206], [1.9, 9.972, 20.967], [1.904, 6.474, 20.968], [7.54, 3.002, 18.872], [7.561, 6.415, 18.858], [4.294, 1.229, 22.98], [4.824, 8.045, 17.522], [3.152, 6.474, 22.556], [8.634, 6.579, 16.865], [2.097, 2.825, 18.886], [1.881, 6.528, 18.764], [3.656, 3.412, 17.856], [1.199, 4.716, 19.24], [5.2, 5.228, 15.276], [0.49, 4.729, 21.453], [2.664, 5.577, 15.178], [1.856, 8.227, 22.925], [8.524, 8.258, 18.864], [3.148, 8.503, 18.509], [8.403, 9.974, 22.556], [7.106, 1.229, 22.935], [9.869, 8.339, 17.319], [5.977, 8.278, 19.345], [4.296, 4.72, 22.975], [0.489, 8.228, 21.45], [5.738, 8.226, 21.456], [5.814, 9.817, 17.246], [6.025, 1.239, 19.234], [5.97, 4.71, 19.32], [10.398, 1.396, 15.356], [0.651, 9.951, 17.317], [0.552, 4.26, 15.595], [9.407, 3.137, 14.972], [10.178, 1.583, 12.225], [8.562, 2.63, 16.924], [9.548, 3.015, 11.798], [7.411, 3.611, 14.76], [5.368, 9.544, 12.589], [3.724, 1.639, 15.569], [5.467, 9.965, 14.07], [9.026, 0.515, 12.545], [5.078, 1.492, 13.96], [6.455, 1.321, 15.659], [1.812, 2.332, 15.343], [6.153, 6.516, 17.44], [2.392, 7.955, 12.369], [0.912, 6.723, 16.819], [9.425, 8.333, 15.318], [7.126, 2.68, 16.058], [4.844, 1.38, 17.352]]}, "structure_after_r2SCAN": {"cell_angstrom": [10.5, 10.5, 28.0], "elements": "O Si Si O O Si Si O O Si O O O O O O Si Si O O O O O Si O O O O O Si O O Si Si Si O O O O O Si O Si O O Si O Si O O O O O O Si Si Si O Si O Si O O O O O Si Si Si O O O O O Hf O O O O O Hf O Hf O Hf O O O O Hf O O O O O Hf O Hf Hf O Hf O O Hf Hf O O O O Hf O O Hf O O Hf Hf O Hf Hf O Hf Hf O O O Hf O O O O Hf O Hf O O Hf Hf O O O O O O In O O Be O Be O O Be In O In O O O O Be In", "tags": "100010010110110111110011000011111010011100101100100110011100101100100111222212212121221211222221122221211212112212211212111111212112211222111111111111111111111111", "positions_angstrom": [[1.546, 4.879, 9.832], [0.858, 0.258, 6.406], [0.683, 7.931, 6.058], [0.767, 7.976, 7.688], [7.06, 7.778, 14.898], [5.648, 7.048, 6.313], [1.409, 3.101, 6.471], [5.061, 8.235, 11.696], [6.904, 7.275, 5.26], [1.488, 1.53, 12.006], [1.864, 8.86, 10.013], [8.52, 2.298, 7.934], [9.9, 3.917, 12.813], [2.171, 2.422, 13.113], [2.857, 6.079, 7.778], [2.024, -0.007, 12.078], [4.147, 6.136, 14.624], [1.21, 5.622, 15.217], [9.724, 6.047, 11.435], [3.686, 6.464, 10.361], [10.346, 3.455, 6.213], [1.143, 9.414, 5.524], [10.443, 8.942, 11.852], [9.217, 9.018, 10.764], [4.306, 6.373, 5.657], [8.108, 4.556, 6.712], [7.948, 8.412, 7.345], [8.141, 2.042, 5.46], [8.32, 10.369, 11.133], [7.815, 2.736, 9.329], [7.149, 5.448, 11.59], [4.369, 6.105, 12.986], [3.908, 7.186, 11.794], [8.178, 8.204, 5.724], [6.748, 0.165, 10.485], [1.36, 10.481, 7.929], [1.685, 6.778, 5.53], [1.799, 2.193, 10.548], [6.473, 9.52, 9.363], [4.238, 7.509, 15.415], [8.206, 0.493, 6.014], [6.148, 6.028, 7.461], [8.454, 7.026, 15.104], [6.993, 0.261, 7.109], [0.618, 6.18, 13.787], [1.581, 9.011, 11.61], [1.627, 2.932, 8.058], [8.802, 3.104, 6.537], [9.89, 9.354, 9.356], [5.395, 8.51, 7.042], [6.852, 3.969, 8.963], [8.88, 3.094, 10.453], [5.443, 3.097, 12.729], [9.749, 0.4, 6.528], [2.838, 5.842, 6.184], [2.134, 3.359, 9.504], [8.248, 6.233, 10.715], [8.131, 7.861, 10.863], [6.639, 9.308, 7.777], [1.596, 1.596, 5.838], [9.89, 5.544, 12.949], [2.412, 4.269, 5.898], [5.706, 0.219, 11.674], [6.821, 1.576, 9.792], [9.667, 7.594, 5.535], [8.064, 9.692, 5.019], [3.003, 5.488, 9.294], [0.899, 9.18, 8.779], [7.376, 5.182, 8.029], [8.31, 5.994, 9.103], [8.572, 5.888, 13.904], [3.663, 3.964, 9.316], [4.807, 6.294, 20.889], [4.477, 8.043, 22.7], [3.328, 9.794, 22.274], [7.286, 4.544, 22.653], [8.379, 0.249, 13.696], [9.73, 8.047, 22.697], [7.328, 9.797, 20.694], [1.13, 2.379, 17.075], [0.665, 1.044, 21.167], [0.824, 7.974, 18.964], [5.921, 4.543, 21.175], [8.642, 9.891, 16.788], [3.331, 2.793, 22.271], [2.034, 4.549, 22.65], [3.814, 5.987, 17.794], [7.334, 6.288, 20.692], [6.378, 3.028, 17.012], [7.412, 9.839, 18.556], [4.804, 2.794, 20.881], [4.803, 9.797, 20.889], [10.056, 6.297, 20.884], [2.032, 1.044, 22.64], [9.729, 4.549, 22.7], [2.076, 9.823, 18.617], [3.333, 0.802, 18.306], [8.584, 6.294, 22.277], [5.919, 1.046, 21.178], [9.727, 1.04, 22.695], [8.583, 2.795, 22.282], [8.713, 4.532, 18.709], [2.079, 2.798, 20.687], [10.111, 1.005, 17.189], [5.18, 4.625, 17.245], [7.335, 2.794, 20.696], [0.852, 1.016, 19.09], [10.055, 2.798, 20.892], [8.726, 1.03, 18.775], [6.411, 4.596, 13.29], [10.049, 9.794, 20.879], [7.288, 8.044, 22.646], [7.308, 9.824, 15.026], [2.079, 9.791, 20.686], [2.083, 6.294, 20.687], [7.71, 2.834, 18.594], [7.724, 6.24, 18.578], [4.474, 1.048, 22.699], [4.98, 7.869, 17.277], [3.331, 6.293, 22.275], [8.775, 6.438, 16.606], [2.236, 2.667, 18.613], [2.041, 6.366, 18.501], [3.778, 3.257, 17.56], [1.358, 4.557, 18.977], [5.304, 5.046, 15.059], [0.67, 4.548, 21.172], [2.783, 5.357, 14.981], [2.036, 8.046, 22.644], [8.694, 8.084, 18.612], [3.308, 8.332, 18.261], [8.582, 9.793, 22.276], [7.285, 1.048, 22.654], [10.031, 8.177, 17.056], [6.143, 8.099, 19.069], [4.476, 4.54, 22.694], [0.669, 8.048, 21.169], [5.917, 8.045, 21.175], [5.98, 9.637, 16.972], [6.178, 1.055, 18.959], [6.143, 4.545, 19.054], [10.597, 1.258, 15.099], [0.806, 9.788, 17.042], [0.606, 4.152, 15.375], [9.53, 2.954, 14.703], [10.31, 1.488, 12.065], [8.684, 2.425, 16.638], [9.722, 2.925, 11.631], [7.535, 3.454, 14.503], [5.421, 9.426, 12.49], [3.828, 1.484, 15.317], [5.543, 9.805, 13.954], [9.135, 0.484, 12.467], [5.165, 1.358, 13.713], [6.52, 1.194, 15.442], [1.967, 2.281, 15.147], [6.309, 6.344, 17.164], [2.48, 7.861, 12.294], [1.067, 6.587, 16.573], [9.607, 8.168, 15.054], [7.253, 2.525, 15.801], [4.982, 1.221, 17.08]]}, "run_times": ["melt and quench of 2 cells with the learned potential PET-MAD, 64 runs (162 atoms): 2,107 to 5,176 s each on 4 vCPUs (AMD EPYC, Intel Xeon).", "r²SCAN relaxation, 128 runs (162 atoms): 114 to 849 s each on 16 vCPUs (AMD EPYC, Intel Xeon).", "HSE06 single point, 4 runs (162 atoms): 663 to 802 s each on 16 vCPUs (Intel Xeon)."]}